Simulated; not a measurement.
{"step": "AlH3(N(CH3)3)* → AlH3* + N(CH3)3*", "covered_by": "Ni*, 21 in the cell, or 22.4 a nm²", "face": "NiAl(110)", "about": "Part of a network of reactions for the thermal atomic layer deposition of NiAl on itself. The slab was cut from the crystal at rev-vdW-DF2's lattice (a = 2.881 Å), and is 6.2 Å thick, with its lowest 50% of atoms held and Al and Ni outermost. In rev-vdW-DF2 it had the lowest surface energy of 8 endings of 5 low-index faces that aren't polar, each in its smallest cell, at chemical potentials midway between those of the film's equilibria with its two neighbouring solids. In rev-vdW-DF2's tests of this slab with Cl, CO and an adatom, a finer k-mesh than the energies' moved an energy of adsorption by up to 0.02 eV (1.2%), a wider cell (where the site was the same) by 0.01 eV (1.1%), and more held layers by 0.04 eV (2.9%), where the percentages are of those energies' mean size.", "method": "Plane-wave PAW DFT in our DFT code. rev-vdW-DF2 made the structures and vibrations, from starts that learned potentials proposed, and r²SCAN+rVV10, optB88-vdW and RPBE are single points on those structures. optB88-vdW is close kin to rev-vdW-DF2, so their agreement shows little. RPBE has no dispersion, so it binds large fragments too weakly, to the slab and to each other. A star marks what is adsorbed. Energies are electronic, with no zero-point energy unless they say so. PET-MAD ran with D3 dispersion. The slab is Al32Ni32, with its lowest 32 atoms held, in a cell of 0.94 nm² by 27.5 Å, with a dipole correction. Its k-mesh is 2×2 shifted for structures and 3×3 for energies, which are extrapolated from a Gaussian smearing of 0.2 eV. Each energy had a search for lower electronic states. rev-vdW-DF2's also tested for a magnet, and the other methods have spin only where it found one. But r²SCAN+rVV10, which favours magnets, was tried with spin on this layer in any case. In a bond or a structure the slab's atoms are marked (s) and the layer's (l), and z is from the slab's highest atom under the layer alone. Atoms count as bonded within 1.22 times the sum of their covalent radii plus 0.1 Å, and hollows of different stacking aren't told apart. Wavenumbers are with the slab held still, so by the reduced mass the stretch of a bond to one of its atoms is too low, by up to about half where that atom is much the lighter. The layer is held still too, so the stretch of a heavy atom's bond to one of its light atoms can be several times too low. The layer serves as the surface. Its atoms stay near their places in the lowest arrangement found in which all touch the slab, and none of the slab's moves by over about 1.8 Å. Each energy is taken against that layer alone. Whatever the equation names is added to the whole layer. Whether such a layer would form, or last at a process's temperature, isn't tested here. Each reactant and product is at its lowest found, in a cell of its own with the whole layer.", "the_layer_alone_in_rev-vdW-DF2": {"copies_by_their_bonds": {"Ni to 1 Al and 1 Ni": 8, "Ni to 2 Al and 1 Ni": 6, "Ni to 1 Al": 4, "Ni to 2 Al and 2 Ni": 2, "Ni to 1 Ni": 1}, "contacts_of_bonding_length_between_copies": {"Ni–Ni": 63}}, "search": "The learned potential PET-MAD began 36 scans and 80 guesses with the bonds half made, and refined the lowest. Another search began from a low pose of AlH3(N(CH3)3)* that DFT had relaxed, and DFT also tried pulling that apart. DFT tried only the lowest few paths, and a lower one may exist. Moves between sites are taken to be faster than the step.", "known_errors": ["Against 15 barriers of small molecules on Ru, Rh, Ir and NiAl, derived from measurements (three are those of functionals that match molecular beams, one of them RPBE), the mean absolute error was 0.41 eV (46% of the mean size) in rev-vdW-DF2, 0.50 (55%) in r²SCAN+rVV10, 0.35 (39%) in optB88-vdW and 0.16 (18%) in RPBE. On average rev-vdW-DF2 put the 7 from the gas 0.56 eV (77%) too low, the 5 splittings on the surface 0.29 eV (31%) too low and the 3 recombinations 0.28 eV (22%) too high. In rev-vdW-DF2, 29 differences between them of over 0.2 eV (0.87 on average) were 58% off, and 86% had the right sign. So rev-vdW-DF2 missed our pass mark (0.2 eV and 25%, with differences under 50% off and 85% right in sign). RPBE met it. Trends between faces are barely tested. No measured case had a halogen, a precursor or a large ligand, or was on Mo or a silicide.", "In all 26 whole reactions that were checked against tabulated enthalpies (of metal halides, carbonyls and RuO₄), all four methods put the way from the gaseous precursor to the film too far uphill, by a mean 1.6 to 1.9 eV a molecule (47% to 57% of the mean size). Their spread doesn't show this error, and how it's shared among the steps is unknown.", "That check is of clean faces. Among spectators only two values were checked, water's binding among O on Ru and CO's barrier to burning among O on Rh (with 0.44 of a layer, against the measured 0.5), and the mean absolute error was 0.18 eV (20% of the mean size) in rev-vdW-DF2, 0.33 (37%) in r²SCAN+rVV10, 0.18 (21%) in optB88-vdW and 0.27 (30%) in RPBE. These are too few for a pass.", "A lower arrangement may exist. A fragment that is no step's reactant has seldom had such a start.", "It found one for 1 of the 2 that had none.", "In 14 random cases with no spin in the narrower cells, VASP's r²SCAN+rVV10 gave the saddles' heights over their two ends within 0.008 eV of this program's on average (1.0% of their mean size), and 0.04 eV at worst."], "outcome": "On the lowest proposed path DFT couldn't converge this step's saddle, so the barrier is only an estimate, which may be too high or too low. The top is no stationary point: DFT relaxed it with its reacting coordinates held where PET-MAD's path was highest, and with springs on any other bond within the adsorbate that was about to part. Its distances from the slab were held too, as a first relaxation slid away from that point or was otherwise unsound. ", "in_rev-vdW-DF2": {"apart": {"AlH3(N(CH3)3)*": "Al to 4 Ni; H to 3 Ni; H to 1 Ni (×2)"}, "at_the_top": {"bonds_to_the_slab_Å": {"Al1–Ni(l)": [2.26, 2.27, 2.33, 2.47, 2.61], "H15–Ni(l)": [1.67], "H16–Ni(l)": [1.61, 1.64], "H17–Ni(l)": [1.63, 1.69]}, "own_bonds_Å": {"C2–N6": 1.46, "N6–C7": 1.46, "N6–C11": 1.47, "Al1–H15": 1.71, "Al1–H16": 1.9, "Al1–H17": 1.9}, "bader_charge_e": 0.7, "bader_charges_e": {"Al1": 1.99, "C2": 0.32, "C7": 0.32, "C11": 0.3}, "work_function_eV": {"the_layer_alone": 5.3, "with_it": 4.17}, "wavenumbers_cm-1": "73i 27 33 73 114 119 144 259 260 283 293 326 376 394 413 414 601 713 810 968 984 1013 1018 1031 1077 1080 1119 1172 1241 1251 1296 1320 1386 1388 1415 1418 1423 1424 1426 1445 1449 1457 2833 2849 2857 2943 2962 2968 2999 3011 3011", "moment_of_the_cell_μB": {"the_layer_alone": 1.3, "with_it": 0}}}, "notes": ["The clean face's top is no saddle."], "doubts": ["Some of these results are doubtful; see the notes after them."], "notes_on_the_results": {"doubts": ["AlH3(N(CH3)3)* has a moment in r²SCAN+rVV10 that differs from rev-vdW-DF2's by over 2 μB, so that energy may include the slab's own magnetism.", "In rev-vdW-DF2 1 of 3 starts of AlH3(N(CH3)3)* didn't stay as they were.", "On PET-MAD 71 of 112 starts of AlH3(N(CH3)3)* broke up, so it may split as it lands. Its state is only the lowest that stayed whole.", "The top has a moment in r²SCAN+rVV10 that differs from rev-vdW-DF2's by over 2 μB, so that energy may include the slab's own magnetism.", "The layer alone has a moment in r²SCAN+rVV10 and RPBE that differs from rev-vdW-DF2's by over 2 μB, so that energy may include the slab's own magnetism.", "The layer alone had the program's warning on its electronic state: unconfirmed state."]}, "run_times": ["a search for a fragment's layers with the learned potential PET-MAD (86 atoms): 1,406 s on 16 vCPUs (AMD EPYC).", "anneals by molecular dynamics, and relaxations with a learned potential, and not DFT (85 atoms): 86 s on one shared H100.", "relaxations with a learned potential, and not DFT (85 atoms): 1 s on one shared H100.", "rev-vdW-DF2 relaxation of a slab in our DFT code, 5 runs (85 atoms): 142 to 227 s each on 16 vCPUs (AMD EPYC).", "rev-vdW-DF2 single point on a slab in our DFT code, with a search for lower electronic states, 4 runs (85 to 102 atoms): 185 to 504 s each on 16 vCPUs (AMD EPYC).", "a search for a fragment's poses with the learned potential PET-MAD (102 atoms): 1,392 s on 16 vCPUs (AMD EPYC).", "a search for a step's saddles with the learned potential PET-MAD, 2 runs (102 atoms): 3,792 to 4,303 s each on 16 vCPUs (AMD EPYC, Intel Xeon).", "rev-vdW-DF2 search for a saddle and its ends in our DFT code, with the learned potential PET-MAD choosing the steps, 3 runs (102 atoms): 873 to 5,313 s each on 16 vCPUs (AMD EPYC).", "r²SCAN+rVV10 single point on a slab in our DFT code, with a search for lower electronic states, 2 runs (85 to 102 atoms): 132 to 2,721 s each on 16 vCPUs (AMD EPYC, Intel Xeon).", "optB88-vdW single point on a slab in our DFT code, with a search for lower electronic states, 2 runs (85 to 102 atoms): 47 to 2,156 s each on 16 vCPUs (AMD EPYC, Intel Xeon).", "RPBE single point on a slab in our DFT code, with a search for lower electronic states, 2 runs (85 to 102 atoms): 40 to 1,412 s each on 16 vCPUs (AMD EPYC, Intel Xeon).", "rev-vdW-DF2 relaxation of a held top in our DFT code, with the learned potential PET-MAD choosing the steps, 2 runs (102 atoms): 151 to 235 s each on 16 vCPUs (AMD EPYC, Intel Xeon).", "r²SCAN+rVV10 single point on a slab in our DFT code, with a search for lower electronic states (102 atoms): 1,083 s on 32 vCPUs (Intel Xeon).", "rev-vdW-DF2 force constants of an adsorbate by finite differences in our DFT code, 3 runs (102 atoms): 597 to 830 s each on 16 vCPUs (Intel Xeon)."]}